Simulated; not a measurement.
{"formula": "KI4", "space_group": "P1", "property": "Bader charges", "method": {"name": "r²SCAN+rVV10, with Bader's analysis of the density", "program": "our DFT code", "known_error": "In our tests on over 100 crystals, our DFT code's and VASP's mean charges of an element differed by 0.01 e in the median, and by about 0.3 e at most, in perchlorates, where our DFT code's match a calculation with all the electrons."}, "notes": ["A Bader charge is not an oxidation state: in a salt it's usually smaller, and in an alloy it also counts how the atoms share the space.", "Our own script averages the atoms' charges, and gives any maximum of the density on a bond between two like atoms of a non-metal or metalloid to those atoms.", "Electrons between the atoms, as in an electride, count as an atom's unless the density has a maximum there.", "The values leave out spin–orbit coupling."], "caution": "The crystal's structure or ground state is in some doubt; see the notes after the results.", "values": {"mean_charges_e": {"K": 0.83, "I": -0.21}, "mean_basin_volumes_Å3": {"K": 22.2, "I": 49.7}}, "structure": {"cell": {"a": 5.065, "b": 6.003, "c": 8.571, "alpha": 76.58, "beta": 73.16, "gamma": 65.24}, "sites": [["K", "1a", 0, 0, 0], ["I", "1a", 0.3958, 0.9229, 0.2938], ["I", "1a", 0.6081, 0.5602, 0.7552], ["I", "1a", 0.6091, 0.0775, 0.7024], ["I", "1a", 0.9263, 0.4387, 0.249]], "relaxed_in": "r²SCAN+rVV10", "starting_structure": "a calculated one from the Alexandria database"}, "ground_state": {"method": "r²SCAN+rVV10", "program": "our DFT code", "energy_above_hull_meV_per_atom": 64, "magnetic_order": "none"}, "notes_on_the_results": {"notes": ["The remaining notes are on the crystal's structure and ground state.", "The crystal's structure is within 0.1 Å of space group C2.", "Another structure of this formula, one built by analogy with a form of CsI₄, in space group P2_1/c, lies 55 meV per atom below the crystal.", "In our runs, under 1% of the halogen-rich crystals that began from a measured structure were metals without moments. So the real crystal may distort, split its valences or take moments, and have a gap, though HSE06 seldom opened one in such a metal's own structure."]}, "run_times": {"this_property": ["Our DFT code, r²SCAN+rVV10 single point with Bader charges (5 atoms, 400 k-points): 50 s on 16 vCPUs (Intel Xeon)."]}}